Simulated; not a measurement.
{"step": "(CH3)3CN* + O* → CH3C(CH2)(CH3)N* + OH*", "face": "Mo(321)", "about": "Part of a network of reactions for the thermal atomic layer deposition of Mo on itself. The slab was cut from the crystal at rev-vdW-DF2's lattice (a = 3.149 Å), and is 8.2 Å thick, with its lowest 45% of atoms held. It has narrow (110) terraces, between close-packed steps. In rev-vdW-DF2's tests of this slab with Cl, CO and an adatom, a finer k-mesh than the energies' moved an energy of adsorption by up to 0.02 eV (0.9%), a wider cell (where the site was the same) by 0.010 eV (0.5%), and more held layers by 0.007 eV (0.4%), where the percentages are of those energies' mean size.", "method": "Plane-wave PAW DFT in our DFT code. rev-vdW-DF2 made the structures and vibrations, from starts that learned potentials proposed, and r²SCAN+rVV10, optB88-vdW and RPBE are single points on those structures. optB88-vdW is close kin to rev-vdW-DF2, so their agreement shows little, and RPBE has no dispersion, so it binds large fragments too weakly. A star marks what is adsorbed. Each fragment is alone in its cell on a clean face, where a film that grows is crowded and rough. Energies are electronic, with no zero-point energy unless they say so. The slab is Mo66, with its lowest 30 atoms held, in a cell of 1.11 nm² by 25 Å, with a dipole correction. Its k-mesh is 2×2 shifted for structures and 3×3 for energies, which are extrapolated from a Gaussian smearing of 0.2 eV. Each energy had a search for lower electronic states. rev-vdW-DF2's also tested for a magnet, and the other methods have spin only where it found one. Wavenumbers are with the slab held still, so by the reduced mass the stretch of a bond to one of its atoms is too low, by up to about half where that atom is much the lighter. Reactants and products are each at their lowest found, and apart, from runs that aren't among those timed here. Atoms count as bonded within 1.22 times the sum of their covalent radii plus 0.1 Å, and hollows of different stacking aren't told apart.", "search": "The learned potential PET-MAD began 18 scans and 40 guesses with the bonds half made, and refined the lowest, which it also tried at 24 other places. Another learned potential climbed from 32 copies of the lowest tops. DFT tried 3 of the lowest paths, and a lower one may exist. Moves between sites and conformers are taken to be faster than the step. One calculator jumped between all these structures, which is the likely cause of any warning on its trajectory's energy.", "known_errors": ["Against 15 barriers of small molecules on Ru, Rh, Ir and NiAl, derived from measurements (three are those of functionals that match molecular beams, one of them RPBE), the mean absolute error was 0.41 eV (46% of the mean size) in rev-vdW-DF2, 0.50 (55%) in r²SCAN+rVV10, 0.35 (39%) in optB88-vdW and 0.16 (18%) in RPBE. On average rev-vdW-DF2 put the 7 from the gas 0.56 eV (77%) too low, the 5 splittings on the surface 0.29 eV (31%) too low and the 3 recombinations 0.28 eV (22%) too high. In rev-vdW-DF2, 29 differences between them of over 0.2 eV (0.87 on average) were 58% off, and 86% had the right sign. So rev-vdW-DF2 missed our pass mark (0.2 eV and 25%, with differences under 50% off and 85% right in sign). RPBE met it. Trends between faces are barely tested. No measured case had a halogen, a precursor or a large ligand, or was on Mo or a silicide.", "A random 162 steps were searched again on PET-MAD alone, about three times as hard and from another seed. In rev-vdW-DF2 its top was over 0.1 eV lower (about 14% of a typical barrier) in 24, and that much higher in 11. Only 10 of the lower ones were converged saddles that lead to the products, and those were at most 0.5 eV lower.", "As a test of the program alone, VASP made r²SCAN+rVV10 single points on the same structures for 1099 steps of smaller fragments without spin. Its barriers differed from our DFT code's by a mean 0.004 eV (0.6% of their mean size), and by at most 0.03."], "outcome": "The top is a saddle that was converged on DFT's forces, with a negative curvature along its mode. DFT relaxations from its two sides gave the structures before and after it. Those could stop at 0.05 eV/Å, so either may be a shelf and no true minimum.", "top_above_the_reactants_eV": {"rev-vdW-DF2": 1.35, "r²SCAN+rVV10": 1.4, "optB88-vdW": 1.44, "RPBE": 1.71, "range": "0.36 eV, 24% of their mean size (0.09 eV without RPBE)"}, "reaction_energy_eV": {"rev-vdW-DF2": 0.09, "r²SCAN+rVV10": 0.07, "optB88-vdW": 0.15, "RPBE": 0.39, "range": "0.32 eV, 183% of their mean size (0.08 eV without RPBE)", "signs": "agree"}, "rates": {"about": "By transition-state theory, at kT/h over the highest in free energy of the top and the two sides, with no tunnelling, diffusion or count of equivalent paths. Where two fragments meet, a constant is per site, and is to be multiplied by both coverages. The adsorbate's atoms vibrate harmonically on a rigid slab, with imaginary modes and those under 50 cm⁻¹ raised to that, which understates the entropy of what is loosely bound.", "°C": [200, 300, 400], "forward": {"rev-vdW-DF2_zero_point_change_to_the_top_eV": -0.16, "rev-vdW-DF2_prefactor_over_the_top_at_300_°C_per_s": "6.3e+11", "log10_rate_constant_per_s": {"rev-vdW-DF2": [-0.8, 1.4, 3.0], "r²SCAN+rVV10": [-1.4, 1.0, 2.6], "optB88-vdW": [-1.8, 0.6, 2.3], "RPBE": [-4.7, -1.8, 0.2], "range": [3.9, 3.2, 2.8], "range_without_RPBE": [1.0, 0.8, 0.7]}}, "backward": {"rev-vdW-DF2_zero_point_change_to_the_top_eV": -0.1, "rev-vdW-DF2_prefactor_over_the_top_at_300_°C_per_s": "3.9e+12", "log10_rate_constant_per_s": {"rev-vdW-DF2": [0.2, 2.4, 3.9], "r²SCAN+rVV10": [-0.5, 1.8, 3.4], "optB88-vdW": [0.0, 2.2, 3.7], "RPBE": [-0.5, 1.8, 3.4], "range": [0.7, 0.6, 0.5], "range_without_RPBE": [0.7, 0.6, 0.5]}}}, "in_rev-vdW-DF2": {"apart": {"(CH3)3CN*": "N to 3 Mo", "O*": "O to 3 Mo", "CH3C(CH2)(CH3)N*": "C to 2 Mo; H to 1 Mo; N to 3 Mo", "OH*": "O to 2 Mo"}, "along_the_path": {"before": {"eV_against_the_top_on_the_structures_mesh": -1.22, "parting_C6–H7_Å": 1.12, "forming_H7–O15_Å": 3.04, "bonded": "N to 3 Mo; O to 2 Mo"}, "top": {"eV_against_the_top_on_the_structures_mesh": 0.0, "parting_C6–H7_Å": 1.46, "forming_H7–O15_Å": 1.26, "bonded": "C to 1 Mo; H to 1 Mo (×2); N to 3 Mo; O to 2 Mo"}, "after": {"eV_against_the_top_on_the_structures_mesh": -1.16, "parting_C6–H7_Å": 2.97, "forming_H7–O15_Å": 0.97, "bonded": "C to 2 Mo; H to 1 Mo; N to 3 Mo; O to 2 Mo"}}, "at_the_top": {"bonds_to_the_slab_Å": {"C6–Mo(s)": [2.43], "H7–Mo(s)": [1.91], "H9–Mo(s)": [2.06], "N14–Mo(s)": [2.09, 2.11, 2.12], "O15–Mo(s)": [1.97, 2.09]}, "own_bonds_Å": {"C1–C5": 1.54, "C5–C6": 1.55, "C6–H9": 1.14, "C5–C10": 1.54, "C5–N14": 1.5}, "bader_charge_e": -1.96, "bader_charges_e": {"C1": -0.0, "C5": 0.34, "C6": -0.36, "C10": -0.0, "N14": -1.2, "O15": -1.08}, "work_function_eV": {"clean": 4.45, "with_it": 4.09}, "d_band_centre_of_the_bonded_atoms_when_clean_eV": -0.18, "largest_move_of_a_slab_atom_Å": 0.14, "wavenumbers_cm-1": "1426i 74 141 170 189 203 229 252 277 335 373 389 449 516 520 541 595 704 772 880 884 903 926 960 1002 1098 1153 1176 1182 1334 1355 1403 1414 1420 1433 1439 1684 2494 2860 2906 2912 2973 2980 2993 2997", "structure_Å": "C1 0.00 0.00 2.40; H2 0.77 0.78 2.33; H3 -0.91 0.36 1.90; H4 -0.23 -0.17 3.46; C5 0.51 -1.29 1.74; C6 -0.58 -2.38 1.88; H7 -1.89 -1.74 1.82; H8 -0.85 -2.44 2.96; H9 -0.09 -3.41 1.83; C10 1.79 -1.75 2.47; H11 2.18 -2.67 2.01; H12 1.58 -1.95 3.53; H13 2.57 -0.98 2.41; N14 0.83 -1.00 0.31; O15 -3.04 -1.27 1.58; Mo(s) -2.23 -2.51 0.11; Mo(s) -0.22 -4.37 0.02; Mo(s) -0.22 -1.67 -1.39; Mo(s) 0.75 0.84 -0.68; Mo(s) 2.72 -1.10 -0.66; Mo(s) -4.20 -0.61 0.13"}}, "run_times": ["a search for a fragment's poses with the learned potential PET-MAD (80 atoms): 477 s on 16 vCPUs (AMD EPYC).", "a search for a step's saddles with the learned potential PET-MAD (81 atoms): 1,396 s on 16 vCPUs (AMD EPYC).", "rev-vdW-DF2 search for a saddle and its ends in our DFT code, with the learned potential PET-MAD choosing the steps, 2 runs (81 atoms): 674 to 1,077 s each on 16 vCPUs (AMD EPYC, Intel Xeon).", "rev-vdW-DF2 relaxation of a slab in our DFT code (66 atoms): 29 s on 16 vCPUs (AMD EPYC).", "rev-vdW-DF2 single point on a slab in our DFT code, with a search for lower electronic states, 3 runs (66 to 81 atoms): 16 to 312 s each on 16 vCPUs (AMD EPYC).", "r²SCAN+rVV10 single point on a slab in our DFT code, with a search for lower electronic states, 2 runs (66 to 81 atoms): 117 to 151 s each on 16 vCPUs (AMD EPYC).", "optB88-vdW single point on a slab in our DFT code, with a search for lower electronic states, 2 runs (66 to 81 atoms): 36 to 231 s each on 16 vCPUs (AMD EPYC, Intel Xeon).", "RPBE single point on a slab in our DFT code, with a search for lower electronic states, 2 runs (66 to 81 atoms): 34 to 42 s each on 16 vCPUs (AMD EPYC).", "searches for saddles and their ends with a learned potential, and not DFT (81 atoms): 13 s on one shared H100.", "rev-vdW-DF2 force constants of an adsorbate by finite differences in our DFT code, 3 runs (81 atoms): 557 to 1,278 s each on 16 vCPUs (AMD EPYC, Intel Xeon)."]}